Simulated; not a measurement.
{"formula": "C12H12Dy2N2O16", "space_group": "P-1", "property": "relaxed structure and formation energy", "method": {"name": "r²SCAN+rVV10", "program": "our DFT code", "known_error": "On molecular and organic crystals with hydrogen in our tests, none with a Hubbard U, it put 14 formation energies 0.1 eV per atom below their measured enthalpies, and made volumes 5% too small, on average. Its competing phases and elements may have used one too. Put on one zero, their energies agreed within 0.13 meV per atom in nine of ten, but about one magnetic run in fifty ended in another state."}, "notes": ["The hull is built from a list of measured and predicted phases of these elements, in the same method. Most of those were relaxed by a learned potential and then loosely by DFT, which in a few left the potential's cell as it was.", "The formation energy leaves out zero-point energy, which matters with so much hydrogen.", "An organic compound can lie far above the hull and still keep, since its bonds change only over high barriers.", "The groups are judged by their atoms' distances, and leave out bonds to metals.", "A label such as H1 counts that element's sites, in the structure's order.", "Our list of phases has no other structure of this formula, so none was compared.", "Dy is calculated as trivalent, with its 4f electrons held in the core, so their moment and levels are left out. Its PAW file is pslibrary's, regenerated with an added f projector that was set by agreement with VASP.", "Holding 4f in the core leaves false steps in formation energy from one lanthanide to the next. In our tests against measurement, and relative to La₂O₃, the sesquioxides in plain r²SCAN are bound too weakly by 0.4 eV for each Pr, 0.25 for Nd and 0.1 for Sm, and too strongly by up to 0.1 for Tb to Er and 0.2 for Tm. Gd's and Lu's, with 4f in the valence, are 0.15 and 0.2 too weak on that scale. The steps are smaller in alloys. The energy above the hull mostly cancels these steps. A frozen 4f shell overstates the lanthanides' contraction. In our r²SCAN tests against measured cells, insulators' volumes were typically 2% too large with Pr or Nd and 1 to 2% too small with Dy to Tm, against 0.5% too large with Y, La or Lu.", "The gap in r²SCAN+rVV10 is usually too narrow, but the 4f levels that are left out, above all Pr's and Tb's, can really lie inside a wide gap, and make the real one narrower still."], "structure": {"cell": {"a": 6.619, "b": 7.749, "c": 9.122, "alpha": 95.53, "beta": 112.1, "gamma": 94.25}, "sites": [["N", "2i", 0.0673, 0.3758, 0.4104], ["H", "2i", 0.0204, 0.8246, 0.7814], ["H", "2i", 0.0384, 0.7774, 0.4503], ["H", "2i", 0.068, 0.435, 0.908], ["H", "2i", 0.1071, 0.239, 0.8874], ["H", "2i", 0.2391, 0.2944, 0.272], ["H", "2i", 0.2473, 0.7375, 0.6281], ["Dy", "2i", 0.379, 0.7655, 0.2153], ["C", "2i", 0.0971, 0.6778, 0.5283], ["C", "2i", 0.1253, 0.2372, 0.32], ["C", "2i", 0.1621, 0.5387, 0.4347], ["C", "2i", 0.2363, 0.0996, 0.4208], ["C", "2i", 0.3897, 0.0372, 0.9832], ["C", "2i", 0.417, 0.5304, 0.9244], ["O", "2i", -0.0048, 0.6833, 0.0951], ["O", "2i", 0.2404, 0.956, 0.3475], ["O", "2i", 0.3023, 0.5818, 0.38], ["O", "2i", 0.2804, 0.9918, 0.0614], ["O", "2i", 0.2824, 0.6263, 0.9461], ["O", "2i", 0.3148, 0.1363, 0.5702], ["O", "2i", 0.3378, 0.139, 0.8788], ["O", "2i", 0.4257, 0.4771, 0.7936]], "relaxed_in": "r²SCAN+rVV10", "before_relaxation": {"source": "a measured one from the Crystallography Open Database", "space_group": "P-1", "cell": {"a": 6.743, "b": 7.811, "c": 9.168, "alpha": 95.6, "beta": 110.4, "gamma": 93.47}, "sites": [["N", "2i", 0.0611, 0.3746, 0.4083], ["H", "2i", 0.0158, 0.8303, 0.757], ["H", "2i", 0.0358, 0.7622, 0.4539], ["H", "2i", 0.0454, 0.3901, 0.8974], ["H", "2i", 0.0545, 0.2087, 0.8737], ["H", "2i", 0.1953, 0.2789, 0.2587], ["H", "2i", 0.2214, 0.7261, 0.6031], ["Dy", "2i", 0.3809, 0.7679, 0.217], ["C", "2i", 0.0916, 0.674, 0.5203], ["C", "2i", 0.1144, 0.2322, 0.3176], ["C", "2i", 0.1478, 0.533, 0.4246], ["C", "2i", 0.2428, 0.1079, 0.4209], ["C", "2i", 0.39, 0.035, 0.9803], ["C", "2i", 0.4171, 0.53, 0.9275], ["O", "2i", 0.0014, 0.7095, 0.0918], ["O", "2i", 0.2502, 0.963, 0.3542], ["O", "2i", 0.2788, 0.573, 0.3617], ["O", "2i", 0.2815, 0.9948, 0.0591], ["O", "2i", 0.2932, 0.6313, 0.9535], ["O", "2i", 0.328, 0.1539, 0.5636], ["O", "2i", 0.3401, 0.1271, 0.8714], ["O", "2i", 0.4193, 0.4714, 0.7967]]}}, "values": {"formation_energy_eV_per_atom": -1.179, "energy_above_hull_meV_per_atom": 122, "band_gap_eV": 3.66, "gap_is_direct": true, "least_direct_gap_eV": 3.66, "density_g_per_cm3": 2.97, "volume_Å3_per_atom": 9.74, "magnetic_order_without_4f_moments": "none", "covalent_groups_of_non_metals_per_formula_unit": {"C8H8N2O6": 1, "H2O": 2, "C2O4": 2}, "dimensions_of_bonding": 3, "is_polar": false, "nearest_neighbours_Å": {"H–O": 0.97, "H–C": 1.09, "C–O": 1.25, "N–C": 1.33, "Dy–O": 2.24}, "neighbours": {"N": "3 C (1 at 1.33 and 2 at 1.45 Å)", "H1, H2, H5 and H6": "1 C at 1.09 to 1.10 Å", "H3 and H4": "1 O at 0.97 to 0.98 Å, facing 1 O at 1.79 to 1.88 Å (O–H···O 159 to 167°)", "Dy": "8 O at 2.24 to 2.43 Å [DyO₈ square antiprism]", "C1 and C2": "2 H at 1.09 to 1.10 Å (107° apart), 1 N at 1.45 Å and 1 C at 1.50 to 1.52 Å (N–C–C 113 to 117°)", "C3": "1 O at 1.25 Å, 1 N at 1.33 Å (O–C–N 122°) and 1 C at 1.50 Å", "C4, C5 and C6": "2 O at 1.25 to 1.26 Å (125 to 127° apart) and 1 C at 1.52 to 1.55 Å", "O1": "2 H at 0.97 and 0.98 Å (106° apart) and 1 Dy at 2.36 Å", "O2, O3, O4, O5, O6, O7 and O8": "1 C at 1.25 to 1.26 Å and 1 Dy at 2.24 to 2.43 Å"}, "lowest_mixture_of_other_formulas": [{"formula": "NH4HCO3", "space_group": "Pccn", "share_of_atoms": 0.455, "formation_energy_eV_per_atom": -0.965, "structure_is_from": "the Materials Project"}, {"formula": "Dy2(CO3)3", "space_group": "I2_13", "share_of_atoms": 0.318, "formation_energy_eV_per_atom": -2.484, "structure_is_by_analogy": true}, {"formula": "C", "share_of_atoms": 0.159}, {"formula": "H2O", "space_group": "R-3", "share_of_atoms": 0.068, "formation_energy_eV_per_atom": -1.067, "structure_is_from": "the Materials Project"}], "energy_above_that_mixture_meV_per_atom": 122}, "measured": ["Measured at 298 K: a = 6.743 Å, b = 7.811 Å, c = 9.168 Å, α = 95.60°, β = 110.40° and γ = 93.47° (Kong et al., Dalton Transactions, 2009; COD 7000682). The relaxed volume is 4.4% smaller. In the measured cell, the relaxed fractional coordinates put every atom but H within 0.22 Å of its measured place, and every H within 0.39 Å. A measured place of H is often rough, above all where it was found with X-rays, which hardly see H and put it too near the atom that it is bonded to.", "Measured: volume 10.18 Å³/atom (298 K, diffraction)."], "notes_on_the_results": {"notes": ["DFT reaches this structure both by itself and after a learned potential has taken the relaxation's first steps. No distortion of lower symmetry was looked for, except any that an order of spins or orbitals brings, so the crystal may be unstable against one.", "The formation energy is relative to N₂ molecules, H₂ molecules, hcp Dy (taken without spin, though weak 5d moments would lower it by about 20 meV per atom), graphite and O₂ molecules.", "No moments survive from a start with parallel spins.", "The band gap is direct, at the zone-boundary point k = (0, 0, 0.5). The conduction bands are as low at Γ, to within 0.01 eV. Here k is in the reciprocal axes of the conventional cell."]}, "run_times": {"relaxation_and_ground_state": ["The learned potential PET-OMat, first guess at the structure, which DFT may not use (44 atoms): 18 s on 4 vCPUs (AMD EPYC).", "Our DFT code, r²SCAN+rVV10 single point, 3 runs (44 atoms): from 13 s (24 k-points, spin-polarised) to 21 s (96 k-points) on 16 vCPUs (AMD EPYC), summing to 50 s.", "Our DFT code, r²SCAN+rVV10 relaxation, 2 runs (44 atoms, 11 steps): 24 s (18 k-points) and 33 s (24 k-points) on 16 vCPUs (AMD EPYC).", "Our DFT code, r²SCAN+rVV10 single point with band energies, 2 runs (44 atoms, 32 k-points): 12 s (bands at 23 k-points) and 21 s (bands at 104 k-points) on 16 vCPUs (AMD EPYC).", "Together these used 39 vCPU-minutes."]}}